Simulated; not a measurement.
{"formula": "BI3", "space_group": "P6_3/m", "property": "band gap under pressure", "method": {"name": "r²SCAN+rVV10, from cells of slightly less and more volume with the shape and atoms relaxed, at 0 K", "program": "dft", "known_error": "In our tests of r²SCAN on nine mostly stiff crystals without moments, the gap's dE/d ln V was on average 1.0 eV from the measured one and its dE/dP 7 meV per GPa, though a soft crystal's error per GPa can be many times that."}, "notes": ["Its molecules, chains or layers are only weakly bound to one another, so the modulus, and any slope per GPa, is rough.", "The slopes leave out spin–orbit coupling, which can change them.", "The remaining notes are on the crystal's structure and ground state.", "In a crystal of molecules, the gap in r²SCAN+rVV10 was typically 35 to 45% narrower than by G₀W₀ in our tests.", "With spin–orbit coupling a gap in r²SCAN+rVV10 is usually too narrow, so it needn't be nearer the real one than the gap without."], "values": {"gap_slope_with_pressure_meV_per_GPa": -203, "gap_slope_with_log_volume_eV": 1.6, "least_direct_gap_slope_with_log_volume_eV": 2.46, "hydrostatic_bulk_modulus_GPa": 7.9}, "structure": {"cell": {"a": 6.982, "c": 7.19}, "sites": [["B", "2c", "1/3", "2/3", 0.25], ["I", "6h", 0.0388, 0.3545, 0.25]], "relaxed_in": "r²SCAN+rVV10", "starting_structure": "a measured one from the Crystallography Open Database"}, "ground_state": {"method": "r²SCAN+rVV10", "program": "dft", "energy_above_hull_meV_per_atom": 0, "band_gap_eV": 2.88, "band_gap_with_spin_orbit_eV": 2.74, "magnetic_order": "none"}, "notes_on_the_results": {"notes": ["With 2% less and more volume (steps of 0.02 in ln V), and the shape and atoms relaxed, the pressure changes by +0.17 and −0.15 GPa, which is a bulk modulus of 7.9 GPa. Each 1% of volume changes a by 0.30% and c by 0.41%.", "The r²SCAN+rVV10 gap changes by −33 meV when squeezed and by +31 meV when stretched, so dE/d ln V is 1.60 eV and dE/dP is −202.5 meV per GPa.", "The least direct gap changes by −50 meV when squeezed and by +48 meV when stretched, so its dE/d ln V is 2.46 eV and its dE/dP is −310.7 meV per GPa."]}, "run_times": {"this_property": ["r²SCAN+rVV10 relaxation in a fixed cell, 5 runs (8 atoms, 162 k-points): from 5 s (1 step) to 11 s (3 steps) on 16 vCPUs (AMD EPYC), summing to 37 s.", "r²SCAN+rVV10 single point with band energies, 3 runs (8 atoms, 4×4×4 k-mesh): from 10 s (bands at 24 k-points) to 12 s (bands at 39 k-points) on 4 vCPUs (AMD EPYC), summing to 33 s.", "Together these used 12 vCPU-minutes."]}}